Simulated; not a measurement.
{"formula": "SmMo2SbO9", "space_group": "C2/c", "property": "refractive index and optical absorption", "method": {"name": "r²SCAN by independent particles, moved to HSE06's gap, without excitons, local fields, phonons or spin–orbit coupling", "program": "our DFT code", "known_error": "We have no test with 4f electrons held in the core, and in our tests on 54 other crystals with direct gaps over 1.2 eV, it missed the refractive index measured below the gap by 3% on average."}, "notes": ["If p, d or f levels of Sb form a band edge, spin–orbit coupling mixes them, which can brighten a weak or forbidden transition, though not one that parity forbids, and can shrink the spread between polarisations. The 4f electrons of Sm are held in the core, so every transition from or to them is missing, and the real crystal can absorb light below these onsets.", "The onsets share the error of HSE06's gap. In our tests on 35 oxides of early transition metals to which it gave over 4 eV, HSE06's gap was always wider than the measured one, mostly an edge of absorption, by 1.0 eV on average.", "Coordinates of k are in the reciprocal axes of the conventional cell.", "The remaining notes are on the crystal's structure and ground state.", "Sm is calculated as trivalent, with its 4f electrons held in the core, so their moment and levels are left out. Its PAW file is pslibrary's, regenerated with an added f projector that was set by agreement with VASP.", "Sm's empty 4f level may really lie below the conduction band, and narrow the gap.", "The gap in r²SCAN is usually too narrow, unless a real 4f level lies inside it.", "The ground state's values with spin–orbit coupling are our DFT code's without it, plus the changes that VASP finds in r²SCAN, since our DFT code can't add it with our PAW files that hold 4f electrons in the core."], "values": {"refractive_index_at_long_wavelengths": 2.02, "electronic_permittivity": 4.09, "refractive_index_at_589_nm": 2.08, "refractive_index_at_589_nm_by_polarisation": {"at 60° from c": 2.07, "along b": 2.07, "at 26° from a": 2.1}, "birefringence_at_long_wavelengths": 0.03, "birefringence_at_589_nm": 0.035, "abbe_number": 24, "onset_of_direct_absorption_at_1_per_μm_eV": 4.37, "onset_above_band_gap_eV": 0.11, "onset_of_direct_absorption_at_10_per_μm_eV": 4.59, "direct_absorption_at_589_nm_per_μm": 0, "efficiency_of_an_ideal_solar_cell_0.5_μm_thick_by_direct_absorption_percent": 0.0}, "structure": {"cell": {"a": 13.029, "b": 14.312, "c": 10.843, "beta": 123.77}, "sites": [["Sm", "4e", 0, 0.1249, 0.25], ["Sm", "4e", 0, 0.6729, 0.25], ["Mo", "8f", 0.1541, 0.1058, 0.0274], ["Mo", "8f", 0.247, 0.1877, 0.6969], ["Sb", "8f", 0.1347, 0.4843, 0.536], ["O", "8f", 0.0183, 0.4426, 0.6001], ["O", "8f", 0.0798, 0.0159, 0.9001], ["O", "8f", 0.0846, 0.2122, 0.9385], ["O", "8f", 0.1208, 0.262, 0.277], ["O", "8f", 0.1385, 0.0869, 0.1771], ["O", "8f", 0.1411, 0.1632, 0.5094], ["O", "8f", 0.18, 0.2672, 0.7556], ["O", "8f", 0.189, 0.4084, 0.9254], ["O", "8f", 0.2089, 0.4211, 0.1985]], "relaxed_in": "r²SCAN", "starting_structure": "a calculated one from the Materials Project"}, "ground_state": {"method": "r²SCAN", "program": "our DFT code", "energy_above_hull_meV_per_atom": 0, "magnetic_order_without_4f_moments": "none"}, "notes_on_the_results": {"notes": ["Every transition is moved up by 0.78 eV, which makes the least direct gap 4.30 eV, as in HSE06. The band gap in HSE06 is 4.26 eV, and without phonons nothing is absorbed between the two.", "The transition across r²SCAN's least direct gap, at a point near k = (0.37, 0, 0.12), is forbidden or nearly so: its Kane energy 2|p|²/m is under 0.01 eV. The first transition at that point whose mean Kane energy is 1 eV or more lies 1.09 eV higher.", "Some polarisation reaches 1 per μm at 4.35 eV, and at 4.48 eV all of them do, a spread of 0.13 eV. The first polarisation lies along b and the last nearly perpendicular to the ab plane, 90° apart.", "Up to 11 eV, the mean ε₂, smoothed by 0.1 eV, has peaks of 5.8 at 5.8 eV and 4.9 at 8.1 eV."]}, "run_times": {"this_property": ["Our DFT code, HSE06 single point with band energies (52 atoms, 9 k-points, bands at 7 k-points): 9.4 min on 32 vCPUs (AMD EPYC).", "Our DFT code, r²SCAN single point with independent-particle optics (52 atoms, 3×3×3 k-mesh, 447 bands, k·p interpolation between the k-points): 93 s on 16 vCPUs (AMD EPYC).", "Our DFT code, r²SCAN single point with independent-particle optics (52 atoms, 3×3×3 k-mesh, 1 k-point for the optics, 155 empty bands): 54 s on 16 vCPUs (AMD EPYC).", "Together these used 5.7 vCPU-hours."]}}